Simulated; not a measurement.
{"formula": "Rb2Y2ZrS6", "space_group": "C2/m", "property": "electric field gradients and quadrupole couplings", "method": {"name": "r²SCAN+rVV10", "program": "dft", "known_error": "In our tests on 74 crystals, 83 quadrupole couplings of various elements lay typically 10% from the measured ones, and within 25% four times in five, though small ones can be far off."}, "notes": ["The gradients are for atoms at rest. Vzz is the tensor's principal value of largest size. A coupling is the size of eQVzz/h, for the isotope's tabulated quadrupole moment Q (Stone, IAEA, INDC(NDS)-0833, 2021). A site's number counts its element's sites in the structure's order.", "The remaining notes are on the crystal's structure and ground state.", "The gap in r²SCAN+rVV10 is typically 20 to 30% too narrow, by our tests."], "structure": {"cell": {"a": 6.792, "b": 11.694, "c": 8.086, "beta": 106.68}, "sites": [["Rb", "4g", 0, 0.1702, 0], ["Y", "4h", 0, 0.3335, 0.5], ["Zr", "2c", 0, 0, 0.5], ["S", "4i", 0.2519, 0, 0.3125], ["S", "8j", 0.2234, 0.1586, 0.6883]], "relaxed_in": "r²SCAN+rVV10", "starting_structure": "a calculated one from the Alexandria database"}, "values": {"sites": {"Rb": {"Vzz_1e21_V_per_m2": -5.99, "asymmetry": 0.12, "Vzz_axis": "at 44° to its shortest bond (to S)", "isotope": "87Rb", "quadrupole_coupling_size_MHz": 19.3, "highest_NQR_line_MHz": 9.69}, "Y": {"Vzz_1e21_V_per_m2": 1.96, "asymmetry": 0.13}, "Zr": {"Vzz_1e21_V_per_m2": -0.74, "asymmetry": 0.45, "isotope": "91Zr", "quadrupole_coupling_size_MHz": 3.14, "highest_NQR_line_MHz": 0.907}, "S1": {"Vzz_1e21_V_per_m2": 0.96, "asymmetry": 0.1, "isotope": "33S", "quadrupole_coupling_size_MHz": 1.61, "highest_NQR_line_MHz": 0.808}, "S2": {"Vzz_1e21_V_per_m2": 1.17, "asymmetry": 0.15, "isotope": "33S", "quadrupole_coupling_size_MHz": 1.96, "highest_NQR_line_MHz": 0.983}}}, "ground_state": {"method": "r²SCAN+rVV10", "program": "dft", "energy_above_hull_meV_per_atom": 0, "magnetic_order": "none"}, "run_times": {"this_property": ["r²SCAN+rVV10 single point with electric field gradients (11 atoms, 180 k-points): 9 s on 16 vCPUs (Intel Xeon)."]}}